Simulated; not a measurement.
{"formula": "Ir2In2B", "space_group": "Immm", "property": "electric field gradients and quadrupole couplings", "method": {"name": "r²SCAN", "program": "dft", "known_error": "These runs use's own PAW data, which differ from the ground state's."}, "notes": ["The gradients are for atoms at rest. Vzz is the tensor's principal value of largest size. A coupling is the size of eQVzz/h, for the isotope's tabulated quadrupole moment Q (Stone, IAEA, INDC(NDS)-0833, 2021).", "Spin–orbit coupling is left out, which can move the gradients at and beside Ir and In. In our tests it moved some heavy elements' by next to nothing, and Bi's in Bi₂Se₃ by over half."], "caution": "Some of these results are doubtful; see the notes after them.", "values": {"sites": {"Ir": {"Vzz_1e21_V_per_m2": -21.2, "asymmetry": 0.34, "Vzz_axis": "along b", "isotope": "191Ir", "quadrupole_coupling_size_MHz": 418, "highest_NQR_line_MHz": 213}, "In": {"Vzz_1e21_V_per_m2": -8.42, "asymmetry": 0.13, "isotope": "115In", "quadrupole_coupling_size_MHz": 157, "highest_NQR_line_MHz": 26.2}, "B": {"Vzz_1e21_V_per_m2": 2.61, "asymmetry": 0.15, "isotope": "11B", "quadrupole_coupling_size_MHz": 2.56, "highest_NQR_line_MHz": 1.29}}}, "structure": {"cell": {"a": 3.318, "b": 5.597, "c": 8.583}, "sites": [["Ir", "4g", 0, 0.2365, 0], ["In", "4i", 0, 0, 0.2963], ["B", "2b", 0, 0.5, 0.5]], "relaxed_in": "r²SCAN", "starting_structure": "a guess, made by putting other elements into another crystal's structure, and relaxing or resizing it with learned potentials"}, "ground_state": {"method": "r²SCAN", "program": "dft", "energy_above_hull_meV_per_atom": 0, "magnetic_order": "none"}, "notes_on_the_results": {"notes": ["By Löwdin's projections in the DFT code, Ir's d orbitals hold 8.06 electrons, and dxy + dx²−y² − (dxz + dyz)/2 − dz² is +0.13, with z along the axis of Vzz. These counts move charge from anions to cations, so they compare only between sites with like neighbours, and to about 0.03 electron. A positive imbalance makes Vzz more positive, but uneven p orbitals, which aren't counted, often outweigh it.", "The gradient at Ir is less sure than the known error says.", "At In and B, a coarser mesh of k-points may change the gradient by up to a quarter, or by 0.04 × 10²¹ V/m² where it is small."]}, "run_times": {"this_property": ["r²SCAN single point with electric field gradients (5 atoms, 5,120 k-points): 76 s on 4 vCPUs (Intel Xeon).", "r²SCAN single point with electric field gradients on a coarser k-mesh as a check (5 atoms, 2,304 k-points): 41 s on 4 vCPUs (Intel Xeon).", "r²SCAN single point (5 atoms, 1,152 k-points): 19 s on 4 vCPUs (AMD EPYC).", "Together these used 9.1 vCPU-minutes."]}}